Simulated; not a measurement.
{"formula": "Eu4N2BrCl", "space_group": "P-6m2", "property": "relaxed structure and formation energy", "method": {"name": "r²SCAN", "program": "dft", "known_error": "On compounds other than oxides and halides in our tests, it missed measured formation enthalpies by 0.06 eV per atom and volumes by 1.6% on average. Its competing phases and elements may have used any of our builds. Put on one zero, their energies agreed within 0.13 meV per atom in nine of ten, but about one magnetic run in fifty ended in another state."}, "notes": ["A learned potential took the relaxation's first steps, and DFT finished it. No distortion of lower symmetry was looked for, except any that an order of spins or orbitals brings, so the crystal may be unstable against one.", "The hull is built from a list of measured and predicted phases of these elements, in the same method. Most of those were relaxed by a learned potential and then loosely by DFT, which in a few left the potential's cell as it was.", "A label such as Eu1 counts that element's sites, in the structure's order.", "r²SCAN can make the volume of a compound of divalent Eu 5% too small.", "r²SCAN can choose the wrong magnetic order in a metal."], "caution": "Some of these results are doubtful; see the notes after them.", "values": {"formation_energy_eV_per_atom": -1.697, "energy_above_hull_meV_per_atom": 2, "cohesive_energy_eV_per_atom": 4.31, "band_gap_eV": 0.0, "states_at_fermi_level_per_eV_per_atom": 0.64, "unenhanced_sommerfeld_coefficient_mJ_per_K2_per_mol_of_atoms": 1.51, "density_g_per_cm3": 7.18, "volume_Å3_per_atom": 21.73, "magnetic_order": "ferromagnetic", "kind_of_order_is_decided_in_this_method": false, "net_moment_μB_per_formula_unit": 28.0, "dimensions_of_bonding": 3, "is_polar": false, "nearest_neighbours_Å": {"Eu–N": 2.54, "Eu–Cl": 3.06, "Eu–Br": 3.17}, "neighbours": {"Eu1": "3 N at 2.54 Å, 3 Cl at 3.06 Å and 3 Eu at 3.43 Å [EuN₃Cl₃ octahedron, angles 76 to 95°]", "Eu2": "3 N at 2.54 Å, 3 Br at 3.17 Å and 9 Eu (3 at 3.43 and 6 at 3.75 Å) [EuN₃Br₃ octahedron, angles 72 to 95°]", "N": "6 Eu at 2.54 Å", "Br": "6 Eu at 3.17 Å", "Cl": "6 Eu at 3.06 Å"}, "lowest_mixture_of_other_formulas": [{"formula": "Eu10N5BrCl4", "space_group": "R-3m", "share_of_atoms": 0.5, "formation_energy_eV_per_atom": -1.75, "structure_is_by_analogy": true}, {"formula": "Eu10N5Br4Cl", "space_group": "R-3m", "share_of_atoms": 0.5, "formation_energy_eV_per_atom": -1.647, "structure_is_by_analogy": true}], "energy_above_that_mixture_meV_per_atom": 2}, "structure": {"cell": {"a": 3.749, "c": 14.276}, "sites": [["Eu", "2g", 0, 0, 0.3489], ["Eu", "2h", "1/3", "2/3", 0.1626], ["N", "2i", "2/3", "1/3", 0.256], ["Br", "1a", 0, 0, 0], ["Cl", "1d", "1/3", "2/3", 0.5]], "relaxed_in": "r²SCAN", "before_relaxation": {"source": "a calculated one from the Open Quantum Materials Database", "space_group": "P-6m2", "cell": {"a": 3.743, "c": 14.092}, "sites": [["Eu", "2g", 0, 0, 0.3476], ["Eu", "2h", "1/3", "2/3", 0.163], ["N", "2i", "2/3", "1/3", 0.255], ["Br", "1a", 0, 0, 0], ["Cl", "1d", "1/3", "2/3", 0.5]]}}, "notes_on_the_results": {"notes": ["The states at the Fermi level are averaged over about 0.1 eV. Its bands overlap so little that this average may be what gives it most of them, so they and the Sommerfeld coefficient are only rough.", "Through its 3 N and 3 Cl, Eu1 shares a face with 1 Eu, edges with 9 Eu, and corners with 9 Eu (Eu–N/Cl–Eu 139 to 180°). Through its 3 N and 3 Br, Eu2 shares a face with 1 Eu, edges with 9 Eu, and corners with 9 Eu (Eu–N/Br–Eu 140 to 180°).", "The formation energy is relative to distorted bcc Eu (antiferromagnetic in r²SCAN), N₂ molecules, solid Br₂ and Cl₂ molecules.", "Another structure of this formula, one built by analogy with a form of Sr₄N₂BrCl, in space group R-3m, lies 2 meV per atom below the crystal, which counts as a tie, and has nearly the same volume.", "The magnetic order is undecided, since the lowest states are too close to rank with confidence.", "It has no gap, as the valence and conduction bands overlap, by at least 0.14 eV. r²SCAN puts europium's filled 4f states too high, which often closes a gap, and then makes its magnetic order unreliable. In that functional the crystal's electrons nearly fill whole bands, so the real one may well be a semiconductor."]}, "run_times": {"relaxation_and_ground_state": ["The learned potential PET-OMat, first guess at the structure, which DFT may not use (8 atoms): 14 s on 4 vCPUs (AMD EPYC).", "r²SCAN single point, 10 runs (8 atoms, spin-polarised): from 17 s (300 k-points, light settings) to 50 s (676 k-points) on 4 vCPUs (Intel Xeon), summing to 5.0 min.", "r²SCAN single point, 14 runs (spin-polarised): from 17 s (16 atoms, 200 k-points, light settings) to 70 s (32 atoms, 108 k-points, light settings) on 16 vCPUs (Intel Xeon), summing to 6.3 min.", "r²SCAN relaxation (8 atoms, 300 k-points, spin-polarised, 5 steps): 12 s on 16 vCPUs (Intel Xeon).", "r²SCAN single point with band energies (8 atoms, 676 k-points, bands at 124 k-points, spin-polarised): 31 s on 16 vCPUs (Intel Xeon).", "r²SCAN single point with band energies (8 atoms, 676 k-points, bands at 5 k-points, spin-polarised): 54 s on 4 vCPUs (Intel Xeon).", "Together these used 2.3 vCPU-hours."]}}